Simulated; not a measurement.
{"formula": "Cu", "space_group": "Fm-3m", "property": "relaxed structure and ground state", "method": {"name": "optB88-vdW", "program": "VASP 6.6.1", "in_general": "The crystal is relaxed with density functional theory in VASP, a plane-wave PAW code, using optB88-vdW, a nonlocal van der Waals functional, with spin. DFT starts from a learned potential's guess (PET-MAD or PET-OMat) where that lies near the starting structure, and from the starting structure too where the guess goes far. A few collinear magnetic orders are tried wherever a moment survives, and the relaxation keeps the starting symmetry unless such an order lowers it. All this is at 0 K, for perfectly ordered crystals, without zero-point energy, spin–orbit coupling or a Hubbard U. VASP gives the energies, forces and stresses, and our own optimiser moves the atoms and the cell, with the stress corrected for the finite cutoff."}, "structure": {"cell": {"a": 3.629}, "sites": [["Cu", "4a", 0, 0, 0]], "relaxed_in": "optB88-vdW", "starting_structure": "a measured one from the Crystallography Open Database", "before_relaxation": {"space_group": "Fm-3m", "cell": {"a": 3.613}, "sites": [["Cu", "4a", 0, 0, 0]]}}, "values": {"volume_Å3_per_atom": 11.94, "density_g_per_cm3": 8.84, "formation_energy_eV_per_atom": 0.0, "band_gap_eV": 0.0, "magnetic_order": "none"}, "measured": ["Measured at 293 K: a = 3.613 Å (Suh et al., Journal of Materials Science, 1988; COD 9013014). The relaxed volume is 1.3% larger."], "notes_on_the_results": {"notes": ["Relaxed Cu: space group Fm-3m, 1 atom in the primitive cell, 11.94 Å³ per atom, 8.84 g/cm³", "Neighbours: Cu has 12 Cu at 2.57 Å [cuboctahedron].", "Formation energy: 0.000 eV per atom, from fcc Cu (space group Fm-3m).", "Magnetism: no moments. No lower state came from starting with parallel spins.", "Band gap (optB88-vdW): none, so it is a metal. The density of states at the Fermi level, averaged over about 0.1 eV, is 0.29 per eV per atom."]}, "run_times": {"this_calculation": ["VASP, optB88-vdW single point, 3 runs (1 atom, light settings): from 7 s (15×15×15 k-mesh) to 12 s (7×7×7 k-mesh, spin-polarised) on 16 vCPUs, summing to 30 s.", "The learned potential PET-OMat, finite-difference Hessian to precondition DFT's relaxation, 2 runs (1 atom): 9 to 10 s each on 4 vCPUs (AMD EPYC).", "VASP, optB88-vdW relaxation, 2 runs (1 atom, 3 steps): 29 s (16×16×16 k-mesh) and 33 s (21×21×21 k-mesh) on 16 vCPUs.", "VASP, optB88-vdW single point with band energies (1 atom, 15×15×15 k-mesh, bands at 256 k-points): 16 s on 16 vCPUs (AMD EPYC).", "Together these used 30 vCPU-minutes."]}}